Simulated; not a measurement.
{"formula": "BaNb2O3(PO4)2", "space_group": "R-3m", "property": "Seebeck coefficient against doping and temperature", "of": {"carriers": "electrons"}, "method": {"name": "Boltzmann equation at a constant relaxation time, on r²SCAN's bands with spin–orbit coupling", "program": "The DFT code and BoltzTraP2 26.3.1", "known_error": "In our only tests with gaps over 1 eV in r²SCAN, on three oxides and TiCoSb, whose gaps reach 2.2 eV, it fell short of all 14 measured coefficients, typically by a third. Our checks add no k-points between the lines that a note describes, so a value can occasionally be off by several times what they show, above all where many bands cross near an edge, as in a supercell."}, "notes": ["Each mass is that of one parabolic band with as many electrons and the same conductivity or Seebeck coefficient.", "While one sign of carrier conducts, the coefficient depends on how the relaxation time changes with energy, and not on its length. The second set of values has scattering in proportion to the density of states, which in doped crystals missed measurements by more, nearly always falling short, and sometimes had the wrong sign.", "Doping only moves the Fermi level in the static crystal's bands, which is crude at 10²¹ per cm³. Phonon drag and polarons are left out, and whether the crystal can be so doped or so heated isn't calculated.", "The remaining notes are on the crystal's structure and ground state.", "The gap in r²SCAN is typically 20 to 30% too narrow, by our tests."], "caution": "Some of these results are doubtful; see the notes after them.", "values": {"net_doping_per_cm3": [1e+18, 1e+19, 1e+20, 1e+21], "seebeck_coefficient_microvolt_per_K": {"300 K": [-533, -336, -156, -136], "600 K": [-703, -506, -321, -183], "900 K": [-784, -586, -391, -209]}, "seebeck_coefficient_with_scattering_by_density_of_states_microvolt_per_K": {"300 K": [-481, -285, -99, -28], "600 K": [-586, -388, -199, -101], "900 K": [-682, -484, -293, -160]}, "seebeck_coefficient_by_axis_microvolt_per_K": {"a": {"300 K": [-534, -337, -157, -136], "600 K": [-704, -507, -321, -183], "900 K": [-784, -586, -392, -210]}, "c": {"300 K": [-459, -262, -84, -38], "600 K": [-574, -377, -190, -58], "900 K": [-646, -448, -254, -84]}}, "conductivity_over_relaxation_time_1e18_per_ohm_m_s": {"300 K": [0.027, 0.26, 2.4, 17], "600 K": [0.021, 0.21, 2.0, 19], "900 K": [0.02, 0.2, 1.9, 19]}, "conductivity_over_relaxation_time_by_axis_1e18_per_ohm_m_s": {"a": {"300 K": [0.039, 0.39, 3.5, 26], "600 K": [0.031, 0.31, 3.0, 28], "900 K": [0.029, 0.29, 2.9, 28]}, "c": {"300 K": [0.0013, 0.012, 0.072, 0.19], "600 K": [0.00046, 0.0045, 0.037, 0.14], "900 K": [0.00023, 0.0023, 0.02, 0.11]}}, "fermi_level_above_the_conduction_band_bottom_eV": {"300 K": [-0.1, -0.04, 0.04, 0.16], "600 K": [-0.27, -0.15, -0.02, 0.13], "900 K": [-0.47, -0.29, -0.11, 0.1]}, "conductivity_mass_in_electron_masses": {"300 K": [1.1, 1.1, 1.2, 1.6], "600 K": [1.3, 1.4, 1.4, 1.5], "900 K": [1.4, 1.4, 1.4, 1.5]}, "seebeck_mass_in_electron_masses": {"300 K": [1.4, 1.4, 1.4, 5.3], "600 K": [2.5, 2.6, 2.8, 4.1], "900 K": [3.2, 3.2, 3.2, 3.5]}, "highest_power_factor_over_relaxation_time_1e10_W_per_m_K2_s": {"300 K": 32, "600 K": 63, "900 K": 83}, "doping_at_that_power_factor_per_cm3": {"300 K": 1e+21, "600 K": 1e+21, "900 K": 1e+21}, "seebeck_coefficient_at_that_power_factor_microvolt_per_K": {"300 K": -136, "600 K": -183, "900 K": -209}, "gap_of_these_bands_eV": 2.48}, "structure": {"cell": {"a": 5.296, "c": 29.096}, "sites": [["Ba", "3a", 0, 0, 0], ["Nb", "6c", 0, 0, 0.129], ["P", "6c", 0, 0, 0.3994], ["O", "6c", 0, 0, 0.3477], ["O", "9d", 0.5, 0, 0.5], ["O", "18h", 0.1585, 0.8415, 0.582]], "relaxed_in": "r²SCAN", "starting_structure": "a calculated one, made by putting other elements into a structure from the Materials Project or the Crystallography Open Database and relaxing it with the learned potential PET-OMat"}, "ground_state": {"method": "r²SCAN", "program": "dft", "energy_above_hull_meV_per_atom": 4, "magnetic_order": "none"}, "notes_on_the_results": {"notes": ["The bands have a gap of 2.48 eV, against a gap of 2.51 eV without spin–orbit coupling.", "Within 0.3 eV of their bottom, the conduction bands have minima at Γ (one valley), at Γ (one valley, 0.17 eV higher) and at Γ (one valley, 0.26 eV higher).", "The sums count the calculated bands' states within 1.2 eV of the band edges, with BoltzTraP2's limit on the Fermi function's argument (fd._FD_XMAX) set to 60. For the second set, our script finds the mean squared velocity at each energy in bins of 0.005 meV, on up to eight randomly shifted k-meshes.", "BoltzTraP2 interpolated the bands from 262 k-points that symmetry leaves distinct, and misses further points near the edges by about 1 meV. The crystal's lattice planes lie up to 9.7 Å apart, so each k-point near a band edge was put on a line of 16 across the zone, at right angles to those planes. As a check, the sums were repeated with lines of half as many, and with a Fourier series that is smoother from one line to the next, each time with other random shifts. That changes the given tables of Seebeck coefficients and conductivities by 1% or less, with a coefficient's size taken as at least 86 μV/K and at most 500.", "The values without an axis are for grains of all orientations side by side. It can conduct under 5% as well along c as it does at best, so the coefficient there is of little use.", "The highest power factor is sought among the dopings of 10¹⁷ to 10²¹ per cm³ that give the coefficient the carriers' own sign, and leave the Fermi level within 0.5 eV of the gap. At 300, 600 and 900 K it is still rising at one of those limits."]}, "run_times": {"this_property": ["r²SCAN+SOC single point with band energies, 2 runs (16 atoms, 49 k-points): 13 s (bands at 28 k-points) and 69 s (bands at 125 k-points) on 16 vCPUs (Intel Xeon).", "r²SCAN+SOC single point with band energies (16 atoms, 49 k-points, bands at 143 k-points): 25 s on 16 vCPUs (Intel Xeon).", "BoltzTraP2, band interpolation and Boltzmann transport, 3 runs (16 atoms, 12 bands): from 16 s to 23 s (both of those: 262 irreducible k-points) on 4 vCPUs (AMD EPYC), summing to 60 s.", "BoltzTraP2, band interpolation and search for valleys (16 atoms, 12 bands, 125 irreducible k-points): 2 s on 4 vCPUs (AMD EPYC).", "Together these used 33 vCPU-minutes."]}}